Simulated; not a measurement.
{"formula": "Mg3Au", "space_group": "P6_3/mmc", "property": "surface energy and work function", "of": {"face": "(0 0 0 1)", "termination": "Mg, with MgAu at 1.46 Å beneath it as cut"}, "method": {"name": "r²SCAN on a slab", "program": "dft", "known_error": "In our r²SCAN tests, work functions were 0.2 eV too low on average and up to 0.7 (37 faces of 16 crystals), and five elements' mean surface energies within 21% of measurement; compounds' are untested."}, "notes": ["The surface stress is rough: in our test on one face of a metal, it went from 0.8 to 1.9 N/m with the mesh and the thickness.", "The cut breaks 15.8 Mg–Mg (3.00 Å) and 10.6 Mg–Au (2.77 Å) bonds per nm², for the two new faces together.", "The slab is bare and stoichiometric. A learned potential (PET-OMat) chose its cut and starting positions, from which r²SCAN relaxed it. A reconstruction may have been missed, and no other thickness was tried.", "The values leave out spin–orbit coupling.", "The remaining notes are on the crystal's structure and ground state.", "A real form can lie above another if it is made at high pressure or temperature. DFT can also misrank two forms, as r²SCAN puts rutile above anatase, and hcp Co above bcc."], "caution": "The crystal's structure or ground state is in some doubt; see the notes after the results.", "values": {"surface_energy_J_per_m2": 0.92, "work_function_eV": 3.29, "tensile_surface_stress_averaged_over_directions_N_per_m": 1.4, "outer_atoms_move_out_from_slab_middle_A": {"Mg": -0.09}}, "structure": {"cell": {"a": 4.675, "c": 8.461}, "sites": [["Mg", "2b", 0, 0, 0.25], ["Mg", "4f", "1/3", "2/3", 0.5771], ["Au", "2c", "1/3", "2/3", 0.25]], "relaxed_in": "r²SCAN", "starting_structure": "a calculated one from the Materials Project", "slab": {"atoms": 32, "thickness_A": 16.9, "surface_cell": {"a": 4.68, "b": 8.1, "gamma": 90.0}}}, "ground_state": {"method": "r²SCAN", "program": "dft", "energy_above_hull_meV_per_atom": 19, "magnetic_order": "none"}, "notes_on_the_results": {"notes": ["Relaxing doubles the face's cell.", "The remaining notes are on the crystal's structure and ground state.", "The crystal lies 19 meV per atom above another structure of this formula, a measured one (COD 1510235) in space group P-3c1."]}, "run_times": {"this_property": ["The learned potential PET-OMat, first guess at the structure, which DFT may not use (8 atoms): 10 s on 4 vCPUs (AMD EPYC).", "The learned potential PET-OMat, screening and relaxations of candidate slabs, 4 runs (at most 112 atoms): from 32 s (1 face) to 3.3 min (13 faces) on 16 vCPUs (AMD EPYC), summing to 5.7 min.", "r²SCAN relaxation in a fixed cell, 4 runs (cell with vacuum): from 19 s (24 atoms, 40 k-points, 4 steps) to 32 s (32 atoms, 40 k-points, 5 steps) on 16 vCPUs, summing to 96 s.", "r²SCAN single point, 5 runs: from 13 s (16 atoms, 672 k-points) to 38 s (24 atoms, 72 k-points, cell with vacuum) on 16 vCPUs, summing to 1.8 min.", "r²SCAN single point, 2 runs (8 atoms): 25 s (1,428 k-points) and 39 s (1,296 k-points) on 4 vCPUs (AMD EPYC).", "Together these used 2.5 vCPU-hours.", "These runs were for 4 cuts of its faces together."]}}